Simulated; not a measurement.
{"formula": "Sn2AsP", "space_group": "R3m", "property": "refractive index and optical absorption", "method": {"name": "r²SCAN+rVV10 by independent particles, moved to HSE06's gap, without excitons, local fields, phonons or spin–orbit coupling", "program": "dft", "known_error": "In our tests on 54 crystals with direct gaps over 1.2 eV, it missed the refractive index measured below the gap by 3% on average, while Abbe numbers were about a quarter too high, and absorption near the edge was often only half the measured."}, "notes": ["Local fields would lower the index and the absorption most for light polarised perpendicular to its layers. In our tests on four layered semiconductors, that index less the one within the layers was 0.2 to 0.6 too high, so a large birefringence may be half the real one, and a small one many times too small or of the wrong sign.", "Coordinates of k are in the reciprocal axes of the conventional cell."], "caution": "Some of these results are doubtful; see the notes after them.", "values": {"refractive_index_at_long_wavelengths": 3.18, "electronic_permittivity": 10.1, "refractive_index_at_589_nm": 3.98, "refractive_index_at_589_nm_by_polarisation": {"across c": 4.12, "along c": 3.73}, "birefringence_at_long_wavelengths": 0.153, "birefringence_at_589_nm": 0.387, "abbe_number": null, "onset_of_direct_absorption_at_1_per_μm_eV": 1.77, "onset_above_band_gap_eV": 0.78, "onset_of_direct_absorption_at_10_per_μm_eV": 2.02, "direct_absorption_at_589_nm_per_μm": 14, "efficiency_of_an_ideal_solar_cell_0.5_μm_thick_by_direct_absorption_percent": 13.4}, "structure": {"cell": {"a": 4, "c": 27.338}, "sites": [["Sn", "3a", 0, 0, 0], ["Sn", "3a", 0, 0, 0.4716], ["As", "3a", 0, 0, 0.6219], ["P", "3a", 0, 0, 0.0917]], "relaxed_in": "r²SCAN+rVV10", "starting_structure": "a calculated one from the Alexandria database"}, "ground_state": {"method": "r²SCAN+rVV10", "program": "dft", "energy_above_hull_meV_per_atom": 96, "magnetic_order": "none"}, "notes_on_the_results": {"notes": ["Every transition is moved up by 0.32 eV, which makes the least direct gap 1.63 eV, as in HSE06. The band gap in HSE06 is 0.99 eV, and without phonons nothing is absorbed between the two.", "The transition across r²SCAN+rVV10's least direct gap, at the zone-boundary point k = (0, 0, 1.5), is allowed: its Kane energy 2|p|²/m is 2.19 eV, as a mean over polarisations (0.00 across c and 6.6 along c).", "The polarisations' onsets lie close together: their spread, from where one reaches 1 per μm to where all do, is 0.08 eV.", "Up to 9 eV, the mean ε₂, smoothed by 0.1 eV, has peaks of 15 at 3.8 eV and 17 at 4.6 eV.", "Light of 589 nm lies above the direct gap, so the index there is the real part of a complex one, which we haven't tested and which can change fast with the wavelength. The mean index rises by 0.0237 from 656 to 486 nm, for an Abbe number of 125.6, which doesn't count, since the crystal absorbs at or near those wavelengths.", "Sunlight (AM1.5G) offers 48.7 mA/cm² above the band gap of 0.99 eV, of which a film 500 nm thick on a mirror, with no reflection at its front, absorbs 21.5 by direct transitions. With only the radiative loss of a perfect absorber with that gap, a film's efficiency would be 13.4%. With so indirect a gap a real film also absorbs with a phonon's help, as silicon does, and could be far more efficient.", "The onsets share the error of HSE06's gap. In our tests on 27 semiconductors to which it gave under 1 eV, HSE06 missed the measured gap by 0.2 eV on average.", "The remaining notes are on the crystal's structure and ground state.", "At its size, the gap in r²SCAN+rVV10 is typically 20 to 40% too narrow, by our tests, and can be under half the real one."]}, "run_times": {"this_property": ["HSE06 single point with band energies (4 atoms, 121 k-points, bands at 4 k-points): 18 s on 16 vCPUs (Intel Xeon).", "r²SCAN+rVV10 single point with independent-particle optics (4 atoms, 338 k-points, 169-point k-mesh for the optics, 47 bands, k·p interpolation between the k-points): 30 s on 4 vCPUs (Intel Xeon).", "r²SCAN+rVV10 single point with independent-particle optics (4 atoms, 338 k-points, 1 k-point for the optics, 8 empty bands): 33 s on 4 vCPUs (Intel Xeon).", "Together these used 9.0 vCPU-minutes."]}}